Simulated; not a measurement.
{"formula": "NaO2", "space_group": "Pnnm", "property": "magnetic ground state among collinear orders", "method": {"name": "r²SCAN", "program": "dft", "known_error": "On insulators without a U in our tests, it told rightly whether a magnet has a net moment or is an antiferromagnet in 124 of 135, missed measured ordered moments by 0.4 μB on average, and gave an order to 9 of 22 that really have none. Its competing phases and elements may have used one too. Put on one zero, their energies agreed within 0.13 meV per atom in nine of ten, but about one magnetic run in fifty ended in another state."}, "notes": ["The moments are spins alone, and a site's is that within a sphere whose radius is about 0.4 of its atom's shortest bond.", "Where the moments lie on non-metals, the gap in r²SCAN can be far narrower than a hybrid functional's."], "caution": "Some of these results are doubtful; see the notes after them.", "structure": {"cell": {"a": 4.344, "b": 5.534, "c": 3.285}, "sites": [["Na", "2a", 0, 0, 0], ["O", "4g", 0.1119, 0.4177, 0]], "relaxed_in": "r²SCAN", "starting_structure": "a measured one from the Crystallography Open Database"}, "values": {"magnetic_order": "antiferromagnetic", "kind_of_order_is_decided_in_this_method": true, "net_moment_μB_per_formula_unit": 0.0, "site_moments_μB": {"O": [0.31, -0.31]}, "list_of_orders": [{"order": "the ground state's order (spins opposed in half of the O–O pairs at 3.28 Å, all at 3.38 Å, all at 3.43 Å, half at 3.46 Å and none at 4.72 Å)", "energy_meV_per_magnetic_atom": -6.8}, {"order": "spins opposed in half of the O–O pairs at 3.28 Å, all at 3.38 Å, all at 3.43 Å, half at 3.46 Å and all at 4.72 Å", "energy_meV_per_magnetic_atom": -6.8}, {"order": "spins opposed in half of the O–O pairs at 3.28 Å, all at 3.38 Å, none at 3.43 Å, half at 3.46 Å and all at 4.72 Å", "energy_meV_per_magnetic_atom": -6.8}, {"order": "spins opposed in half of the O–O pairs at 3.28 Å, all at 3.38 Å, none at 3.43 Å, half at 3.46 Å and none at 4.72 Å", "energy_meV_per_magnetic_atom": -6.8}, {"order": "parallel spins", "energy_meV_per_magnetic_atom": 0}]}, "ground_state": {"method": "r²SCAN", "program": "dft", "energy_above_hull_meV_per_atom": 0}, "notes_on_the_results": {"notes": ["By their coarse meshes of k-points, the list's energies can be several meV off.", "Spins are parallel out to 1.33 Å, and opposed in 2/3 of the O–O pairs at 3.29 Å and in half at 3.43 Å. The spins form alternating (101) layers, 2.6 Å apart.", "This is the lowest state found from nine collinear starts. The list's distances and energies, per O, are from rougher runs with fewer k-points, on the structure relaxed from parallel spins. With the two compared states relaxed and with the full k-points, this state lies 9.0 meV per O below parallel spins. The list leaves out further states, from +2.3 up."]}}